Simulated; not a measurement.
{"title": "PF₃ breaking its P–F bond, on bare monoclinic ZrO₂(001)", "sort": "an etchant's dissociation", "process": "chemical etching, by neutral molecules or atoms in a vacuum, with no ions, light or solvent", "equation": "the surface + PF₃(g) → F (on 2 Zr) + PF₂ (on 1 O and 1 Zr), with the surface's Zr82–O90 parted", "notation": "A star marks an atom that is bound to the rest of the solid, a dot a dangling bond, and (g) one molecule or atom in the gas.", "surface": "bare monoclinic ZrO₂(001).", "molecules": ["PF₃, phosphorus trifluoride"], "series": [{"series": "A molecule breaks one of its bonds on a bare surface (the surface: bare monoclinic ZrO₂(001))", "what_changes": "the etchant", "here": "PF₃"}, {"series": "A molecule breaks one of its bonds on a bare surface (the etchant: PF₃)", "what_changes": "the surface and its site", "here": "bare monoclinic ZrO₂(001)"}], "method": {"slab": "The slab was cut from the bulk crystal, with 4 trilayers, of which the lowest is held. Its back is bare and relaxed. For this record DFT relaxed all but the 24 held atoms of the slab's 96 (Zr₃₂O₆₄), in a periodic cell of 10.26 by 10.46 Å at 90° (1.07 nm²) that is 25 Å high.", "dft": "Plane-wave PAW DFT, with a cutoff of 570 eV (around which the plane waves fade out), the Γ point alone, Gaussian smearing of 0.01 eV and a dipole correction. Each gas is one molecule in a box, at the same cutoff. Structures were converged on r²SCAN+rVV10's own forces, to 0.03 eV/Å unless a doubt says otherwise, by our optimiser, in which a learned potential only chooses the next point. Each energy is then a single point with a search for lower electronic states, magnetic ones included. The values in HSE06-D3(BJ), rev-vdW-DF2, RPBE and ωB97M-V are such single points on r²SCAN+rVV10's structures, and not those methods' own minima or saddles. RPBE has no dispersion term, so can put a state that dispersion binds, as it does a large adsorbed molecule, far too high. The values on a finer k-mesh are single points on the same structures.", "search": "Paths were searched with the potential PET-MAD (PET-MAD-S 1.6, learned from r²SCAN without spin), with D3(BJ) added. From 8 choices of reacting atoms it relaxed 112 poses with the bonds half made, tried to climb from 18 of them to saddles, and drove the bonds from 10 other starts, and found 7 paths, repeats included. 3 of the lowest paths were then tried in DFT. The record gives one that runs downhill from the gas if there is one, and otherwise the lowest, preferring those without side reactions. Each saddle has a negative curvature in DFT, and was followed down on both sides. A lower path, or another reaction altogether, may exist. Any barrier between the gas and the path's start wasn't searched for in DFT. Beside those counts, a second search from 40 new starts, with another learned potential, offered DFT no further path. The lowest product was sought from poses of the whole gas, and then by 654 relaxations in another learned potential, with the fragments set down at random sites or as in like cases' products. DFT relaxed 5 of the forms that those searches gave. The times that are listed leave out those searches' runs on the potentials.", "zero_point_terms": "They are harmonic, from the vibrations of 13 atoms at and around the reacting bonds, with all the others held.", "warnings": "The optimiser's points go through the program's interface for dynamics, which can warn of a trajectory's energy whenever the search jumps to an unrelated structure. A real change of electronic state at a given structure shows against its single point, and is then listed as a doubt."}, "known_errors": ["This sort of step hasn't been checked against measurements. Where 17 saddles from the same search were set against experiments, mostly for small molecules on silicon and metals, r²SCAN+rVV10's energy from the gas was off by 0.38 eV on average (70% of their mean size), and too low in 16.", "In a random 44 steps with a whole barrier, a harder search from another seed moved that by a mean 0.04 eV (3%), and lowered no highest saddle by over 0.05 eV, but in two it found only a barrier 0.3 or 0.5 eV (5 or 48%) higher. Of eight with a partial or stray path, it lowered one by 1.05 eV (75% of those barriers' mean). Of 11 with no barrier, it gave a saddle in one. ", "Energies are electronic ones, extrapolated to no smearing, with no zero-point, thermal or entropy terms and no spin–orbit coupling. They hold for this slab and coverage, and the slab's size wasn't varied for this case.", "The usual search tries only some starts, at nearby pairs of sites, so for a dissociation it can miss a much easier route, such as an attack from another side or by a farther atom."], "reacting_bonds": {"mechanism_searched": "One P–F bond parts. The halves were drawn towards open atoms of the surface, but are free to end anywhere, or to part further.", "site_and_mechanism": "with F drawn to Zr and P to O", "bonds_to_break": ["F98–P97"], "pairs_that_the_search_drew_together": ["Zr85–F98", "O90–P97"]}, "outcome": "One saddle was found on the path. The lowest product found with no other bond of the gas parted is another form of F (on 2 Zr) + PF₂ (on 1 O and 1 Zr).", "values": [{"quantity": "barrier", "definition": "The energy of the saddle less that of the path's start.", "eV": {"r²SCAN+rVV10": 0.04, "HSE06-D3(BJ)": 0.04, "rev-vdW-DF2": 0.08, "RPBE": 0.16, "ωB97M-V": 0.07, "r²SCAN+rVV10 on a finer k-mesh": 0.05}, "agreement": "The slab's 4 methods with dispersion span 0.04 eV.", "zero_point_term_to_add_eV": {"r²SCAN+rVV10": -0.01}}, {"quantity": "saddle's energy from the gas", "definition": "The energy of the saddle less that of the reactants apart. It's negative where the saddle lies below the gas's level.", "eV": {"r²SCAN+rVV10": -0.78, "HSE06-D3(BJ)": -0.7, "rev-vdW-DF2": -0.55, "RPBE": 0.33, "ωB97M-V": -0.73, "r²SCAN+rVV10 on a finer k-mesh": -0.77}, "agreement": "The slab's 4 methods with dispersion agree on the sign, and span 0.23 eV, or 29% of r²SCAN+rVV10's value. RPBE, without dispersion, has the opposite sign to r²SCAN+rVV10.", "zero_point_term_to_add_eV": {"r²SCAN+rVV10": 0.01}}, {"quantity": "reverse barrier", "definition": "The energy of the saddle less that of the path's end.", "eV": {"r²SCAN+rVV10": 2.38, "HSE06-D3(BJ)": 2.51, "rev-vdW-DF2": 2.2, "RPBE": 2.18, "ωB97M-V": 2.53, "r²SCAN+rVV10 on a finer k-mesh": 2.38}, "agreement": "The slab's 4 methods with dispersion span 0.33 eV, or 14% of r²SCAN+rVV10's value.", "zero_point_term_to_add_eV": {"r²SCAN+rVV10": -0.02}}, {"quantity": "largest rise", "definition": "Each method's own largest rise from one state to a later one, between the reactants and the products, among the states that it calculated. In r²SCAN+rVV10 it's from the path's start to the saddle.", "eV": {"r²SCAN+rVV10": 0.04, "HSE06-D3(BJ)": 0.04, "rev-vdW-DF2": 0.08, "RPBE": 0.33, "ωB97M-V": 0.07, "r²SCAN+rVV10 on a finer k-mesh": 0.05}, "agreement": "The slab's 4 methods with dispersion span 0.04 eV.", "zero_point_term_to_add_eV": {"r²SCAN+rVV10": -0.01}}, {"quantity": "adsorption energy", "definition": "The energy of the path's start less that of the reactants apart. It's negative where the gas binds, before it reacts. Only places near the reacting sites were searched.", "eV": {"r²SCAN+rVV10": -0.82, "HSE06-D3(BJ)": -0.75, "rev-vdW-DF2": -0.63, "RPBE": 0.17, "ωB97M-V": -0.81, "r²SCAN+rVV10 on a finer k-mesh": -0.82}, "agreement": "The slab's 4 methods with dispersion agree on the sign, and span 0.19 eV, or 23% of r²SCAN+rVV10's value. RPBE, without dispersion, has the opposite sign to r²SCAN+rVV10.", "zero_point_term_to_add_eV": {"r²SCAN+rVV10": 0.02}}, {"quantity": "reaction energy", "definition": "The energy of the path's end less that of the reactants apart. It's negative where the step releases energy. The product is the minimum in which this path ends, and may not be the lowest.", "eV": {"r²SCAN+rVV10": -3.16, "HSE06-D3(BJ)": -3.21, "rev-vdW-DF2": -2.75, "RPBE": -1.85, "ωB97M-V": -3.27, "r²SCAN+rVV10 on a finer k-mesh": -3.15}, "agreement": "The slab's 4 methods with dispersion agree on the sign, and span 0.52 eV, or 16% of r²SCAN+rVV10's value. RPBE, without dispersion, has the same sign as r²SCAN+rVV10.", "zero_point_term_to_add_eV": {"r²SCAN+rVV10": 0.04}}, {"quantity": "reaction energy to the lowest product found", "definition": "The energy of the same bond's splitting, to the lowest product of a separate search over sites and conformers, which a learned potential proposed and DFT relaxed. No path to that product was calculated. This case's series take this value. In it P97 is bonded to O93, F100 and F99; F98 is bonded to Zr81 and Zr86. The lowest product also has O68–Zr85 and Zr82–O93 formed, and Zr81–O93 parted, which its energy includes. r²SCAN+rVV10 chose that product, and in RPBE the record's other one is lower.", "eV": {"r²SCAN+rVV10": -3.34, "HSE06-D3(BJ)": -3.33, "rev-vdW-DF2": -2.88, "RPBE": -1.71, "ωB97M-V": -3.46, "r²SCAN+rVV10 on a finer k-mesh": -3.33}, "agreement": "The slab's 4 methods with dispersion agree on the sign, and span 0.58 eV, or 17% of r²SCAN+rVV10's value. RPBE, without dispersion, has the same sign as r²SCAN+rVV10."}], "rate_constants": {"about": "log₁₀ of rates in s⁻¹ over one saddle at one site, by harmonic transition-state theory. Each takes its method's energies, and r²SCAN+rVV10's quantum vibrations of the atoms that the zero-point terms cover, with those under 50 cm⁻¹ raised to that. The spread is that of the methods with dispersion. It isn't the whole error, since tunnelling, other paths, anharmonic motion and the other atoms' entropy are left out. None is given where a barrier is too low for the theory, or from a molecule that the method binds by under 3kT. They haven't been checked against measurements, and aren't rates of growth or etching.", "tables": [{"of": "From the gas over the saddle. It's for a free site and an ideal gas at 1 Torr, and holds while adsorbed molecules mostly desorb again. None is given where they would mostly fill the site.", "rates": [{"celsius": 600, "log10_per_second": {"r²SCAN+rVV10": null, "HSE06-D3(BJ)": null, "rev-vdW-DF2": 3.8, "RPBE": -1.3, "ωB97M-V": null}}]}, {"of": "From the path's start over the saddle. The molecule can desorb instead, so this doesn't rank gases by how readily they react.", "rates": [{"celsius": 25, "log10_per_second": {"r²SCAN+rVV10": 11.5, "HSE06-D3(BJ)": 11.5, "rev-vdW-DF2": 11.0, "RPBE": null, "ωB97M-V": 11.0}, "spread_in_decades": 0.5}, {"celsius": 250, "log10_per_second": {"r²SCAN+rVV10": 11.8, "HSE06-D3(BJ)": 11.8, "rev-vdW-DF2": 11.5, "RPBE": null, "ωB97M-V": 11.5}, "spread_in_decades": 0.3}, {"celsius": 600, "log10_per_second": {"r²SCAN+rVV10": 12.0, "HSE06-D3(BJ)": 12.0, "rev-vdW-DF2": 11.8, "RPBE": null, "ωB97M-V": 11.8}, "spread_in_decades": 0.2}]}, {"of": "Backwards from the path's end over the saddle.", "rates": [{"celsius": 25, "log10_per_second": {"r²SCAN+rVV10": -27.5, "HSE06-D3(BJ)": -29.6, "rev-vdW-DF2": -24.4, "RPBE": -24.2, "ωB97M-V": -30.1}, "spread_in_decades": 5.7}, {"celsius": 250, "log10_per_second": {"r²SCAN+rVV10": -10.3, "HSE06-D3(BJ)": -11.5, "rev-vdW-DF2": -8.6, "RPBE": -8.4, "ωB97M-V": -11.8}, "spread_in_decades": 3.2}, {"celsius": 600, "log10_per_second": {"r²SCAN+rVV10": -1.2, "HSE06-D3(BJ)": -1.9, "rev-vdW-DF2": -0.1, "RPBE": 0.0, "ωB97M-V": -2.1}, "spread_in_decades": 2.0}]}]}, "notes": ["In the potential, 1 of the 7 paths that were found reached the product with no saddle."], "states": {"about": "All of these are r²SCAN+rVV10's, unless a key names another method. An atom's number is its place in the cell, and a bonded neighbour is any atom within about 1.3 times the sum of the covalent radii, which at a saddle can be a mere contact. Energies count from the surface before the step, with any arriving gas far away. An imaginary wavenumber is from DFT's curvature along a direction that the optimiser's model gave, so its size is a lower limit. A slab's gap and edges are those of the whole thin slab at its k-points, surface states and underside included, so they aren't the material's own. Where a molecule has no bound empty level, its LUMO is a state of its box. The dipole is the whole cell's, and is positive where its positive end is on top.", "in_order": [{"state": "the surface before the step", "is": "a minimum", "bonded_neighbours_Å": {"Zr85": "O77 1.97, O93 1.99, O74 2.07, O92 2.10, O69 2.29", "O90": "Zr82 1.99, Zr87 2.10"}, "bader_charges_e": {"Zr85": 2.61, "O90": -1.3}, "gap_eV": {"r²SCAN+rVV10": 3.98, "HSE06-D3(BJ)": 5.06}, "band_edges_from_the_vacuum_eV": {"r²SCAN+rVV10": {"highest_filled": -7.34, "lowest_empty": -3.36}, "HSE06-D3(BJ)": {"highest_filled": -8.04, "lowest_empty": -2.98}}, "dipole_e_Å": 0.0}, {"state": "the arriving gas", "is": "a molecule of PF₃", "lengths_Å": {"F98–P97": 1.57}, "bonded_neighbours_Å": {"P97": "F98 1.57, F100 1.57, F99 1.57", "F98": "P97 1.57"}, "bader_charges_e": {"P97": 2.46, "F98": -0.82}, "homo_lumo_gap_eV": {"r²SCAN+rVV10": 7.1, "HSE06-D3(BJ)": 8.03}}, {"state": "the path's start", "is": "a minimum", "energy_eV": -0.82, "lengths_Å": {"F98–P97": 1.73, "Zr85–F98": 2.38, "O90–P97": 2.53}, "bonded_neighbours_Å": {"Zr85": "O77 1.98, O93 2.04, O74 2.08, O92 2.09, O69 2.30, F98 2.38", "O90": "Zr82 2.04, Zr87 2.11", "P97": "F100 1.57, F99 1.58, F98 1.73", "F98": "P97 1.73, Zr85 2.38, Zr82 2.57"}, "bader_charges_e": {"Zr85": 2.65, "O90": -1.3, "P97": 2.37, "F98": -0.83, "sum over the atoms from the gas": -0.1}, "gap_eV": {"r²SCAN+rVV10": 3.87, "HSE06-D3(BJ)": 4.91}, "dipole_e_Å": -0.03, "other_bonds_since_the_reactants": "Zr82–F98 formed"}, {"state": "the saddle", "is": "a saddle", "energy_eV": -0.78, "lengths_Å": {"F98–P97": 1.81, "Zr85–F98": 2.35, "O90–P97": 2.06}, "imaginary_wavenumber_per_cm": 75, "bonded_neighbours_Å": {"Zr85": "O77 1.99, O93 2.02, O74 2.09, O92 2.10, O69 2.29, F98 2.35", "O90": "P97 2.06, Zr82 2.12, Zr87 2.16", "P97": "F100 1.58, F99 1.60, F98 1.81, O90 2.06", "F98": "P97 1.81, Zr85 2.35, Zr82 2.40"}, "bader_charges_e": {"Zr85": 2.66, "O90": -1.3, "P97": 2.29, "F98": -0.81, "sum over the atoms from the gas": -0.16}, "gap_eV": {"r²SCAN+rVV10": 3.43, "HSE06-D3(BJ)": 4.43}, "dipole_e_Å": -0.21, "other_bonds_since_the_reactants": "Zr82–F98 formed"}, {"state": "the path's end", "is": "a minimum", "energy_eV": -3.16, "lengths_Å": {"F98–P97": 3.32, "Zr85–F98": 2.19, "O90–P97": 1.55}, "bonded_neighbours_Å": {"Zr85": "O93 2.03, O77 2.05, O92 2.11, O74 2.15, O69 2.25, F98 2.19", "O90": "P97 1.55, Zr87 2.04", "P97": "O90 1.55, F99 1.58, F100 1.70", "F98": "Zr82 2.09, Zr85 2.19"}, "bader_charges_e": {"Zr85": 2.69, "O90": -1.51, "P97": 2.41, "F98": -0.77, "sum over the atoms from the gas": -0.01}, "gap_eV": {"r²SCAN+rVV10": 3.92, "HSE06-D3(BJ)": 4.97}, "dipole_e_Å": -0.18, "other_bonds_since_the_reactants": "Zr82–F98 and Zr82–F100 formed, and Zr82–O90 parted"}]}, "structures": {"about": "Positions in Å of the reacting groups and the atoms that hold them, with the vacuum along +z. The minima and saddles are r²SCAN+rVV10's. The slab is periodic in its plane, so two bonded atoms may be printed a cell apart.", "the path's start": "O69 2.92 1.23 13.38; O74 3.21 -1.31 13.96; O77 5.31 1.52 14.32; Zr82 1.67 -2.42 14.92; Zr85 4.05 0.21 15.10; Zr87 -1.12 0.26 15.07; O90 0.36 -1.08 15.75; O92 5.62 -1.04 15.70; O93 2.81 1.56 15.98; P97 1.65 -0.07 17.68; F98 2.78 -0.97 16.73; F99 2.79 0.36 18.67; F100 1.21 -1.36 18.47", "the saddle": "O69 2.92 1.22 13.38; O74 3.24 -1.32 13.93; O77 5.30 1.52 14.33; Zr82 1.74 -2.47 14.89; Zr85 4.01 0.22 15.12; Zr87 -1.14 0.29 15.07; O90 0.39 -1.08 15.75; O92 5.60 -1.04 15.69; O93 2.80 1.60 15.96; P97 1.25 -0.27 17.44; F98 2.66 -1.02 16.58; F99 2.32 0.12 18.57; F100 0.86 -1.62 18.14", "the path's end": "O69 2.87 1.17 13.39; O74 3.36 -1.41 13.78; O77 5.22 1.56 14.33; Zr82 2.03 -2.74 14.84; Zr85 3.93 0.18 15.11; Zr87 -1.35 0.44 15.15; O90 -0.66 -0.79 16.62; O92 5.59 -1.01 15.64; O93 2.81 1.65 15.96; P97 -0.36 -1.85 17.72; F98 2.43 -1.10 16.07; F99 0.88 -1.19 18.45; F100 0.60 -2.89 16.77"}, "run_times": ["search for the step's paths with the learned potential PET-MAD and D3(BJ) (100 atoms): 2,769 s on 16 vCPUs (AMD EPYC).", "starts for a second search with the learned potential PET-MAD and D3(BJ) (100 atoms): 446 s on 8 vCPUs (AMD EPYC).", "searches for saddles and their ends with a learned potential, and not DFT (100 atoms): 46 s on one shared H100.", "r²SCAN+rVV10 relaxation, with the learned potential PET-MAD choosing the steps, 9 runs (96 to 100 atoms): 35 to 133 s each on 16 vCPUs (AMD EPYC, AMD EPYC 9755, Intel Xeon).", "r²SCAN+rVV10 single point, with a search for lower electronic states, 14 runs (96 to 100 atoms): 56 to 347 s each on 16 vCPUs (AMD EPYC, AMD EPYC 9755, Intel Xeon).", "r²SCAN+rVV10 relaxation of a molecule in the DFT code, with the learned potential PET-MAD choosing the steps (4 atoms): 31 s on 8 vCPUs (AMD EPYC).", "r²SCAN+rVV10 single point of a molecule in the DFT code, with a search for lower electronic states, 2 runs (4 atoms): 17 to 29 s each on 8 vCPUs (AMD EPYC).", "r²SCAN+rVV10 search for saddles and their ends in the DFT code, with the learned potential PET-MAD choosing the steps (100 atoms): 662 s on 16 vCPUs (AMD EPYC).", "rev-vdW-DF2 single point, with a search for lower electronic states, 2 runs (96 to 100 atoms): 61 to 116 s each on 16 vCPUs (AMD EPYC 9755, Intel Xeon).", "RPBE single point, with a search for lower electronic states, 2 runs (96 to 100 atoms): 31 to 39 s each on 16 vCPUs (AMD EPYC, Intel Xeon 6975P-C).", "HSE06-D3(BJ) single point, with a search for lower electronic states (100 atoms): 20 s on one H100.", "ωB97M-V single point, with a search for lower electronic states (100 atoms): 39 s on one H100.", "rev-vdW-DF2 single point of a molecule in the DFT code, with a search for lower electronic states (4 atoms): 20 s on 8 vCPUs (AMD EPYC).", "RPBE single point of a molecule in the DFT code, with a search for lower electronic states (4 atoms): 9 s on 8 vCPUs (AMD EPYC).", "HSE06-D3(BJ) single point of a molecule in the DFT code, with a search for lower electronic states (4 atoms): 22 s on 8 vCPUs (AMD EPYC).", "ωB97M-V single point of a molecule in the DFT code, with a search for lower electronic states (4 atoms): 47 s on 8 vCPUs (AMD EPYC).", "HSE06-D3(BJ) single point, with a search for lower electronic states (96 atoms): 243 s on 16 vCPUs (AMD EPYC).", "ωB97M-V single point, with a search for lower electronic states (96 atoms): 2,572 s on 16 vCPUs (Intel Xeon).", "rev-vdW-DF2 single points on 3 structures in the DFT code, with a search for lower electronic states (100 atoms): 283 s on 16 vCPUs (Intel Xeon).", "RPBE single points on 3 structures in the DFT code, with a search for lower electronic states (100 atoms): 104 s on 16 vCPUs (Intel Xeon).", "HSE06-D3(BJ) single points on 3 structures in the DFT code, with a search for lower electronic states (100 atoms): 1,042 s on 16 vCPUs (Intel Xeon).", "ωB97M-V single points on 3 structures in the DFT code, with a search for lower electronic states (100 atoms): 4,506 s on 16 vCPUs (AMD EPYC 9755).", "r²SCAN+rVV10 single points on 3 structures in the DFT code, with a search for lower electronic states (100 atoms): 1,268 s on 16 vCPUs (AMD EPYC 9755).", "r²SCAN+rVV10 force constants by finite differences in the DFT code, 4 runs (96 to 100 atoms): 443 to 1,060 s each on 16 vCPUs (AMD EPYC, Intel Xeon).", "r²SCAN+rVV10 force constants by finite differences in the DFT code (4 atoms): 97 s on 8 vCPUs (AMD EPYC)."]}